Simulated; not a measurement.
{"formula": "SrNb2O6", "space_group": "C2/m", "property": "dielectric response", "method": {"name": "r²SCAN perturbation theory, at 0 K", "program": "dft", "known_error": "In our tests against measurements, in r²SCAN, electronic permittivities under 5, in transition metals' compounds, were typically 10% off (4 crystals), and static ones under 20 were 4% off (85, mostly measured at room temperature)."}, "notes": ["The indices and the reflectance, at normal incidence, hold well below the gap and above the vibrations, and the polarisability is by Clausius and Mossotti's relation. A single permittivity is a mean over directions, and the single index and the reflectance follow from the mean electronic permittivity. The principal indices are listed lowest first, and the birefringence is their spread.", "Tensors have x along a and y in the plane of a and b, and a Born tensor is that of the atom at its site's listed position, with a row for each direction of the field. An element's sites are numbered in the structure's order.", "The listed frequencies are harmonic, at Γ and transverse, with each degenerate set given once. Stability away from Γ wasn't calculated.", "The remaining notes are on the crystal's structure and ground state.", "In a wide-gap oxide of Ti, V, Nb, Ta, Mo or W, the gap in r²SCAN is typically 0 to 15% below the measured edge of absorption, by our tests."], "values": {"static_permittivity": 14.6, "electronic_permittivity": 3.85, "ionic_permittivity": 10.8, "refractive_index": 1.96, "principal_refractive_indices": [1.846, 2.007, 2.029], "birefringence": 0.183, "reflectance_below_the_gap": 0.106, "electronic_polarisability_Å3_per_formula_unit": 15.4, "static_permittivity_tensor": [[16.6, 0, 2.44], [0, 17.8, 0], [2.44, 0, 9.39]], "electronic_permittivity_tensor": [[4.01, 0, 0.25], [0, 4.03, 0], [0.25, 0, 3.51]], "born_charges_e": [{"site": "Sr", "mean": 2.8, "tensor": [[2.66, 0, -0.26], [0, 2.45, 0], [0.38, 0, 3.28]]}, {"site": "Nb", "mean": 5.53, "tensor": [[5.98, 0, 1.01], [0, 6.31, 0], [0.5, 0, 4.29]]}, {"site": "O1", "mean": -2.14, "tensor": [[-3.64, 0, -0.13], [0, -1.0, 0], [-0.13, 0, -1.77]]}, {"site": "O2", "mean": -2.68, "tensor": [[-1.93, 0, 0.54], [0, -4.95, 0], [0.56, 0, -1.15]]}, {"site": "O3", "mean": -2.11, "tensor": [[-1.74, 0, -1.29], [0, -1.59, 0], [-1.13, 0, -3.01]]}], "infrared_active_frequencies_cm-1": [111, 124, 151, 215, 247, 288, 306, 371, 481, 494, 686, 810], "permittivity_that_each_adds": [0.09, 1.37, 1.36, 0.89, 2.04, 1.16, 1.08, 0.07, 1.39, 0.45, 0.7, 0.17], "other_optical_frequencies_cm-1": [134, 159, 191, 208, 265, 311, 321, 465, 484, 634, 741, 858], "highest_polar_longitudinal_frequency_cm-1": 893}, "measured": ["Measured on SrNb2O6 (P21/c): static permittivity 20.1 (ceramic, microwave frequency).", "Measured on SrNb2O6 (P21/c): static permittivity 28 (polycrystal, 92% dense, 295 K, dielectric spectroscopy)."], "structure": {"cell": {"a": 9.989, "b": 3.868, "c": 7.539, "beta": 114.58}, "sites": [["Sr", "2a", 0, 0, 0], ["Nb", "4i", 0.1776, 0, 0.6214], ["O", "4i", 0.0153, 0, 0.6775], ["O", "4i", 0.3, 0, 0.4342], ["O", "4i", 0.3266, 0, 0.8626]], "relaxed_in": "r²SCAN", "starting_structure": "a calculated one from the Alexandria database"}, "ground_state": {"method": "r²SCAN", "program": "dft", "energy_above_hull_meV_per_atom": 23, "magnetic_order": "none"}, "notes_on_the_results": {"notes": ["Of the 10.8 that the ions add to the mean permittivity, 2.04 comes from the vibration at 247 cm⁻¹ (kinetic energy 82% O and 16% Nb), 1.39 from that at 481 cm⁻¹ (95% O) and 1.37 from that at 124 cm⁻¹ (72% Sr, 14% O and 14% Nb). The polar vibrations' mean frequency, weighted by what each adds and taken over inverse squares, is 212 cm⁻¹.", "The lowest optical vibration's kinetic energy is 66% Sr and 27% Nb, and the highest one's 90% O and 10% Nb.", "The structure's symmetry forbids piezoelectricity.", "The remaining notes are on the crystal's structure and ground state.", "The crystal lies 23 meV per atom above another structure of this formula, a measured one (COD 1530911) in space group P2_1/c."]}, "run_times": {"this_property": ["r²SCAN DFPT Γ-point phonons, permittivity and Born charges with their ground state (9 atoms, 72 k-points, further k-points of its own for the field's response): 15 s on 16 vCPUs (AMD EPYC)."]}}